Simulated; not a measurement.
{"formula": "CsHgPdF5", "space_group": "Imma", "property": "effective masses", "method": {"name": "r²SCAN without spin–orbit coupling or phonons, as the bare bands' conductivity masses, averaged over each edge's carriers at 300 K", "program": "The DFT code and BoltzTraP2 26.3.1", "known_error": "We have no test on the edges of a gap that may lie between d levels, whose masses depend strongly on the functional."}, "notes": ["A carrier's mass is the harmonic mean over directions.", "The distance to the next band is the least at one k-point, among the states within 0.1 eV of the edge.", "Spin–orbit coupling on its heavy atoms can change the masses markedly.", "The remaining notes are on the crystal's structure and ground state.", "In our tests on compounds of Rh, Ir, Pd, Pt or Au with oxygen or a halogen, the gap in r²SCAN was typically 30 to 50% narrower than HSE06's, which may itself be too wide."], "caution": "Some of these results are doubtful; see the notes after them.", "structure": {"cell": {"a": 6.825, "b": 8.027, "c": 10.769}, "sites": [["Cs", "4e", 0, 0.25, 0.6047], ["Hg", "4a", 0, 0, 0], ["Pd", "4c", 0.25, 0.25, 0.25], ["F", "4e", 0, 0.25, 0.9053], ["F", "16j", 0.2312, 0.0767, 0.3791]], "relaxed_in": "r²SCAN", "starting_structure": "a calculated one from the Open Quantum Materials Database"}, "values": {"electron_mass_mₑ": 1.6, "electron_masses_by_direction_mₑ": {"along b": 1.4, "along a": 1.6, "along c": 2.0}, "electron_density_of_states_mass_mₑ": 1.5, "effective_density_of_conduction_states_at_300_K_per_cm3": 4.6e+19, "conduction_bottom_at": "Γ", "distance_to_the_next_conduction_band_eV": 0.07, "hole_mass_mₑ": 1.6, "hole_masses_by_direction_mₑ": {"along a": 0.56, "along c": 17, "along b": 24}, "hole_density_of_states_mass_mₑ": 3.9, "effective_density_of_valence_states_at_300_K_per_cm3": 2e+20, "valence_top_at": "Γ", "distance_to_the_next_valence_band_eV": 0.62}, "ground_state": {"method": "r²SCAN", "program": "dft", "energy_above_hull_meV_per_atom": 19, "magnetic_order": "none"}, "notes_on_the_results": {"notes": ["The gap of these bands, 1.24 eV, is well under HSE06's with spin–orbit coupling, 2.64, so their edges may be other states than the real ones, or have other shapes."]}, "run_times": {"this_property": ["r²SCAN single point with band energies, 2 runs (16 atoms, 45 k-points): 19 s (bands at 14 k-points) and 30 s (bands at 38 k-points) on 4 vCPUs (Intel Xeon).", "r²SCAN single point with band energies, 4 runs (16 atoms, 45 k-points): from 16 s (bands at 249 k-points) to 34 s (bands at 320 k-points) on 16 vCPUs (Intel Xeon), summing to 1.9 min.", "BoltzTraP2, band interpolation and Boltzmann transport (16 atoms, 4 bands, 503 irreducible k-points): 12 s on 4 vCPUs (AMD EPYC).", "Together these used 34 vCPU-minutes."]}}